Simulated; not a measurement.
{"material": "amorphous SiO₂/largely crystalline HfO₂ with an oxide layer of 75% Ba and 25% V", "family": "dipole layers between amorphous silica and largely crystalline hafnia", "design": {"dopant": "V", "codopant": "Ba", "share": 75}, "added_cations_1e14_per_cm2": {"Ba": 5.44, "V": 1.81}, "method": "Learned potentials made this structure. NEP89 quenched the two films, and PET-MAD relaxed them, and then, with every mass set to 25 u, melted the middle of the stack at 5000 K, held it at 3200 K for 4.5 ps, cooled it to 1400 K in 9 ps and then to 100 K, and relaxed it. r²SCAN at 500 eV (PAW, Γ point, dipole correction) then relaxed it for up to 12 steps, towards 0.12 eV/Å. Atoms tagged 0 stayed where the potentials put them, and those tagged 2 moved as one body. The undoped stacks' and crystalline oxides' values were calculated beforehand in the DFT code, with the same PAW files. A threshold shift is the vacuum step of a blank, which is the same stack with a layer of HfO₂, less this stack's.", "check_against_measurements": "This method missed its check: for six elements, differences between mean shifts were 0.32 V off, where 0.25 was allowed and predicting no change gives 0.44. That supports a large change's direction, and not its size. The other quantities are unchecked. No measured shift was compared for Ba. No measured shift was compared for V.", "limits": "There is no silicon channel, gate metal or fixed charge, and the layer was put at the interface by hand. The potentials have no explicit long-range electrostatics. PET-MAD's energies favour large dipoles more than r²SCAN's do, so it probably exaggerates differences between layers. The slab's free faces can set its gap. The melt's height is fixed by an assumed volume for each oxide, which the added thickness mostly repeats.", "note": "This is one small glass. Its step scatters from glass to glass by 0.6 to 1.2 V, depending on the layer, so only the mean of many is a prediction. A state's shares are as the DFT code divides it among the atoms, and another division would give other shares.", "zero_of_the_shifts": "The blank only adds HfO₂ to HfO₂, which should shift nothing, yet its vacuum step lies 0.26 ± 0.05 V from that of the stack with no layer, for an unknown cause. So the zero of these shifts is unsure by about that much, and those from the blank were mostly more negative than the measured ones.", "threshold_shift_of_all_cells_V": {"mean": -1.229, "standard_error": 0.091, "cells": 128, "mean_from_the_stack_with_no_layer": -0.965}, "r2SCAN": {"vacuum_step_hafnia_less_silica_eV": 0.168, "slab_gap_eV": 1.564, "highest_filled_state_shares": {"Si": 0.0, "O": 0.95, "Hf": 0.04, "Ba": 0.0, "V": 0.0}, "lowest_empty_state_shares": {"Si": 0.02, "O": 0.28, "Hf": 0.01, "Ba": 0.01, "V": 0.69}, "threshold_shift_V": -2.085, "largest_force_left_eV_per_angstrom": 0.341, "dopants": {"Ba": {"effective_coordination_number": 5.25, "oxygen_bond_angstrom": 2.688, "share_of_its_oxygens_on_Si": 0.36, "share_of_its_oxygens_on_Hf": 0.59}, "V": {"effective_coordination_number": 3.71, "oxygen_bond_angstrom": 1.697, "share_of_its_oxygens_on_Si": 0.38, "share_of_its_oxygens_on_Hf": 0.25}}, "Si_O_Si_bridges": 44, "oxygens_on_one_Si": 9, "O_O_bonds": 0}, "structure_from_the_learned_potentials": {"cell_angstrom": [10.5, 10.5, 30.0], "elements": "Si Si O O Si O Si O O O O O Si O O O Si O O O O Si O O Si O O O O O Si O O O O O O Si O O Si O O O Si O O O O O O Si O Si O O O Si O Si Si O Si Si Si Si Si O Si O Si O O O O Hf O Hf O O Hf O O Hf Hf Hf O Hf Hf O Hf O O O O O O O O Hf Hf O O O Hf Hf O Hf O O O O O Hf O O Hf Hf O O O Hf O O O O O Hf O O O Hf Hf O O O O Hf Hf Hf O O O O Ba O O O O O O Ba V O O Ba O O Ba O Ba Ba V", "tags": "1110110010101001010011110011100110001110111001110010000001111010000001102221222211111211211112222121222122122211211222111121112111222122112121211111111111111111111", "positions_angstrom": [[10.144, 8.071, 11.587], [10.28, 5.054, 11.452], [9.341, 7.814, 10.175], [8.092, 8.083, 7.932], [0.208, 2.808, 9.261], [5.126, 8.23, 12.265], [3.524, 4.917, 7.958], [3.116, 3.634, 7.013], [3.062, 8.406, 10.691], [4.098, 6.416, 5.466], [4.206, 3.192, 11.578], [0.769, 2.7, 6.037], [0.832, 9.071, 17.906], [2.774, 8.664, 6.436], [2.64, 6.227, 7.599], [7.745, 1.373, 9.789], [5.498, 5.743, 6.098], [0.287, 4.191, 10.15], [1.29, 6.825, 5.51], [4.812, 10.078, 6.03], [5.407, 9.006, 9.819], [4.473, 4.623, 10.812], [9.598, 8.3, 13.096], [3.841, 0.422, 11.001], [6.309, 0.128, 6.224], [5.06, 5.32, 7.605], [2.831, 7.629, 13.34], [4.036, 5.944, 11.648], [3.507, 4.586, 9.524], [6.863, 2.955, 7.667], [2.055, 2.389, 6.993], [5.23, 2.006, 9.522], [9.875, 9.573, 18.534], [10.346, 6.828, 7.851], [1.585, 2.335, 8.551], [8.13, 5.674, 8.945], [0.754, 1.332, 12.797], [7.519, 0.661, 11.214], [6.195, 1.366, 11.863], [6.619, 6.899, 6.042], [10.368, 0.667, 11.603], [10.438, 1.562, 10.268], [6.911, 7.002, 10.878], [3.594, 10.123, 8.465], [2.75, 7.057, 6.205], [8.63, 5.07, 11.421], [6.093, 4.622, 10.496], [7.339, 9.563, 11.36], [6.418, 1.572, 5.465], [9.166, 7.465, 5.61], [8.823, 0.882, 12.144], [3.431, 10.082, 6.859], [10.021, 4.987, 6.1], [7.791, 7.989, 6.325], [2.642, 0.963, 6.495], [6.151, 4.342, 5.491], [6.517, 0.387, 7.809], [3.626, 7.52, 11.984], [0.464, 4.733, 17.678], [3.905, 9.621, 9.96], [4.79, 1.757, 11.078], [9.66, 3.036, 8.02], [7.423, 5.544, 10.424], [9.029, 7.041, 8.771], [10.364, 6.546, 6.24], [6.956, 3.012, 6.034], [6.589, 1.735, 8.695], [8.534, 3.008, 5.638], [9.867, 3.431, 6.445], [0.279, 4.255, 12.771], [6.23, 8.427, 11.082], [7.341, 9.453, 5.772], [5.995, 7.256, 24.529], [8.387, 9.005, 22.522], [3.187, 0.255, 24.476], [5.026, 4.637, 17.605], [5.666, 2.006, 22.718], [9.804, 0.252, 23.007], [5.994, 0.256, 24.529], [3.137, 9.007, 22.52], [8.704, 8.788, 20.369], [0.756, 7.442, 18.056], [3.76, 4.8, 15.874], [5.299, 2.056, 20.219], [0.356, 5.958, 19.355], [7.138, 9.005, 24.106], [1.593, 4.6, 20.174], [8.567, 1.982, 20.335], [4.553, 7.256, 23.002], [3.483, 5.563, 18.397], [3.207, 8.878, 20.324], [3.251, 1.323, 16.643], [4.547, 7.307, 20.791], [5.666, 5.505, 22.717], [3.137, 2.007, 22.52], [0.745, 0.252, 24.532], [3.137, 5.509, 22.52], [5.964, 5.343, 19.444], [8.435, 3.756, 24.481], [7.718, 5.185, 20.554], [1.89, 5.503, 24.107], [5.994, 3.757, 24.531], [0.415, 9.004, 22.719], [4.368, 9.253, 15.699], [7.14, 5.505, 24.107], [1.89, 2.003, 24.107], [9.9, 7.318, 20.827], [7.139, 2.005, 24.108], [0.745, 3.754, 24.535], [3.185, 3.755, 24.475], [7.261, 7.282, 20.642], [6.272, 0.367, 17.006], [8.386, 2.007, 22.523], [4.406, 10.28, 17.278], [2.068, 7.217, 20.29], [3.186, 7.256, 24.478], [9.802, 7.253, 23.007], [4.554, 3.756, 23.003], [4.31, 0.29, 20.786], [9.448, 3.778, 20.864], [1.759, 3.008, 14.813], [3.34, 5.507, 20.382], [0.414, 5.503, 22.72], [6.044, 6.399, 17.192], [9.056, 1.831, 18.319], [4.541, 8.812, 18.706], [0.414, 2.004, 22.722], [8.106, 0.063, 17.805], [4.32, 3.735, 20.961], [6.964, 3.256, 20.493], [0.746, 7.253, 24.532], [1.891, 9.002, 24.106], [9.802, 3.753, 23.008], [7.466, 8.821, 18.682], [8.436, 7.256, 24.482], [8.436, 0.254, 24.48], [6.993, 0.837, 19.658], [5.992, 7.38, 19.043], [4.554, 0.257, 23.004], [3.95, 2.774, 15.444], [5.665, 9.006, 22.716], [9.454, 0.203, 20.909], [8.386, 5.508, 22.522], [8.815, 5.624, 19.01], [1.566, 2.565, 18.667], [2.037, 9.759, 18.853], [0.396, 6.575, 11.603], [9.075, 7.025, 15.539], [1.169, 9.321, 16.354], [7.19, 8.482, 14.253], [4.346, 1.632, 13.962], [5.202, 6.984, 14.867], [8.759, 8.449, 14.77], [4.612, 2.752, 18.54], [5.807, 3.267, 16.114], [6.698, 0.772, 14.518], [9.585, 2.688, 14.711], [0.294, 9.605, 11.344], [1.572, 6.263, 15.962], [8.728, 9.88, 15.854], [2.407, 10.148, 14.293], [8.601, 4.356, 16.851], [0.441, 2.829, 13.817]]}, "structure_after_r2SCAN": {"cell_angstrom": [10.5, 10.5, 30.0], "elements": "Si Si O O Si O Si O O O O O Si O O O Si O O O O Si O O Si O O O O O Si O O O O O O Si O O Si O O O Si O O O O O O Si O Si O O O Si O Si Si O Si Si Si Si Si O Si O Si O O O O Hf O Hf O O Hf O O Hf Hf Hf O Hf Hf O Hf O O O O O O O O Hf Hf O O O Hf Hf O Hf O O O O O Hf O O Hf Hf O O O Hf O O O O O Hf O O O Hf Hf O O O O Hf Hf Hf O O O O Ba O O O O O O Ba V O O Ba O O Ba O Ba Ba V", "tags": "1110110010101001010011110011100110001110111001110010000001111010000001102221222211111211211112222121222122122211211222111121112111222122112121211111111111111111111", "positions_angstrom": [[10.325, 7.865, 11.466], [10.279, 4.862, 11.469], [9.368, 7.787, 10.158], [8.092, 8.083, 7.932], [0.17, 2.623, 9.23], [5.122, 8.211, 12.174], [3.524, 4.917, 7.958], [3.116, 3.634, 7.013], [3.102, 8.289, 10.548], [4.098, 6.416, 5.466], [4.288, 3.195, 11.608], [0.769, 2.7, 6.037], [0.889, 8.409, 17.614], [2.774, 8.664, 6.436], [2.64, 6.227, 7.599], [7.855, 1.354, 9.693], [5.498, 5.743, 6.098], [0.226, 3.863, 10.274], [1.29, 6.825, 5.51], [4.812, 10.078, 6.03], [5.436, 8.766, 9.65], [4.556, 4.514, 10.731], [9.816, 8.035, 12.984], [4.052, 0.222, 10.975], [6.309, 0.128, 6.224], [5.06, 5.32, 7.605], [2.783, 7.362, 13.125], [4.208, 5.888, 11.531], [3.514, 4.524, 9.499], [6.863, 2.955, 7.667], [2.055, 2.389, 6.993], [5.352, 1.921, 9.717], [9.874, 8.743, 18.178], [10.346, 6.828, 7.851], [1.585, 2.335, 8.551], [8.13, 5.674, 8.945], [0.966, 1.198, 12.427], [7.638, 0.638, 11.117], [6.481, 1.407, 11.928], [6.619, 6.899, 6.042], [10.51, 0.414, 11.367], [10.468, 1.2, 9.975], [6.977, 6.934, 10.921], [3.594, 10.123, 8.465], [2.75, 7.057, 6.205], [8.641, 4.975, 11.428], [6.158, 4.546, 10.388], [7.266, 9.55, 11.261], [6.418, 1.572, 5.465], [9.166, 7.465, 5.61], [9.014, 0.612, 11.978], [3.431, 10.082, 6.859], [10.021, 4.987, 6.1], [7.791, 7.989, 6.325], [2.642, 0.963, 6.495], [6.151, 4.342, 5.491], [6.517, 0.387, 7.809], [3.67, 7.41, 11.826], [0.574, 4.13, 17.138], [4.0, 9.522, 9.892], [4.864, 1.625, 11.45], [9.66, 3.036, 8.02], [7.457, 5.482, 10.421], [9.029, 7.041, 8.771], [10.364, 6.546, 6.24], [6.956, 3.012, 6.034], [6.589, 1.735, 8.695], [8.534, 3.008, 5.638], [9.867, 3.431, 6.445], [0.253, 4.171, 12.863], [6.245, 8.342, 10.978], [7.341, 9.453, 5.772], [6.149, 6.438, 24.116], [8.541, 8.187, 22.109], [3.341, -0.563, 24.063], [5.182, 3.86, 17.227], [5.82, 1.188, 22.305], [9.958, -0.566, 22.594], [6.148, -0.562, 24.116], [3.291, 8.188, 22.106], [8.78, 7.978, 19.981], [0.94, 6.78, 17.634], [3.902, 4.16, 15.47], [5.425, 1.282, 19.836], [0.502, 5.255, 18.897], [7.292, 8.187, 23.693], [1.696, 3.799, 19.617], [8.72, 1.208, 19.98], [4.707, 6.437, 22.589], [3.714, 4.857, 18.018], [3.326, 8.107, 19.917], [3.442, 0.753, 16.007], [4.673, 6.502, 20.335], [5.82, 4.687, 22.304], [3.291, 1.188, 22.107], [0.899, -0.566, 24.119], [3.291, 4.69, 22.107], [6.219, 4.51, 18.915], [8.589, 2.938, 24.068], [7.886, 4.392, 20.137], [2.044, 4.684, 23.694], [6.148, 2.938, 24.118], [0.569, 8.186, 22.306], [4.462, 8.763, 15.28], [7.294, 4.686, 23.694], [2.044, 1.185, 23.694], [10.009, 6.52, 20.398], [7.293, 1.186, 23.694], [0.899, 2.935, 24.122], [3.339, 2.937, 24.062], [7.354, 6.444, 20.218], [6.326, -0.312, 16.659], [8.54, 1.188, 22.11], [4.467, 9.688, 16.932], [2.18, 6.416, 19.894], [3.34, 6.438, 24.065], [9.956, 6.435, 22.594], [4.708, 2.938, 22.59], [4.478, -0.536, 20.353], [9.61, 2.985, 20.436], [1.914, 2.615, 14.531], [3.401, 4.697, 19.997], [0.568, 4.685, 22.307], [6.185, 5.65, 16.727], [9.233, 1.034, 17.968], [4.568, 8.049, 18.206], [0.568, 1.186, 22.309], [8.131, -0.642, 17.521], [4.47, 2.973, 20.526], [7.106, 2.467, 20.138], [0.9, 6.435, 24.119], [2.045, 8.184, 23.693], [9.956, 2.935, 22.595], [7.464, 8.072, 18.326], [8.59, 6.438, 24.069], [8.59, -0.564, 24.067], [7.124, 0.084, 19.261], [6.057, 6.597, 18.636], [4.708, -0.561, 22.591], [4.117, 2.257, 14.861], [5.819, 8.188, 22.303], [9.557, -0.61, 20.506], [8.54, 4.689, 22.109], [8.991, 4.862, 18.592], [1.474, 1.866, 17.966], [2.052, 9.076, 18.605], [0.482, 6.342, 11.38], [9.354, 6.384, 15.253], [1.198, 8.86, 16.104], [7.339, 7.607, 13.93], [4.386, 1.314, 13.144], [5.18, 6.38, 14.549], [8.877, 7.788, 14.526], [4.782, 1.908, 18.102], [5.923, 2.56, 15.602], [6.524, -0.282, 14.149], [9.811, 2.164, 14.51], [0.523, 9.366, 11.262], [1.65, 5.676, 15.495], [8.707, 9.208, 15.524], [2.238, 9.71, 14.062], [8.628, 3.946, 16.341], [0.569, 2.538, 13.572]]}, "run_times": ["melt and quench of 2 cells with the learned potential PET-MAD, 64 runs (163 atoms): 2,195 to 5,053 s each on 4 vCPUs (AMD EPYC, Intel Xeon).", "r²SCAN relaxation, 128 runs (163 atoms): 127 to 901 s each on 16 vCPUs (AMD EPYC, Intel Xeon).", "HSE06 single point, 4 runs (163 atoms): 440 to 866 s each on 16 vCPUs (AMD EPYC, Intel Xeon)."]}